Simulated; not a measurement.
{"formula": "Ca8Fe5Al3O20", "space_group": "P1", "property": "band gap and magnetic moments under pressure", "method": {"name": "r²SCAN+U (U = 2.5 eV on Fe), from cells of slightly less and more volume with the shape and atoms relaxed, at 0 K", "program": "dft", "known_error": "In our tests of r²SCAN on nine mostly stiff crystals without moments, the gap's dE/d ln V was on average 1.0 eV from the measured one and its dE/dP 7 meV per GPa, though a soft crystal's error per GPa can be many times that, and those tests say nothing of a magnet's slopes."}, "notes": ["The remaining notes are on the crystal's structure and ground state.", "In our tests on oxides, the gap in r²SCAN with a U missed measured ones by 0.5 eV on average, and was about as often too wide as too narrow.", "r²SCAN+U can choose the wrong magnetic order, or give one to a crystal that really has none."], "values": {"gap_slope_with_pressure_meV_per_GPa": -25.2, "gap_slope_with_log_volume_eV": 3.6, "least_direct_gap_slope_with_log_volume_eV": 3.61, "log_moment_slope_with_log_volume": 0.04, "hydrostatic_bulk_modulus_GPa": 143}, "structure": {"cell": {"a": 5.428, "b": 8.341, "c": 10.579, "alpha": 108.48, "beta": 90.01, "gamma": 108.91}, "sites": [["Ca", "1a", 0, 0, 0], ["Ca", "1a", 0.0006, 0.9999, 0.4967], ["Ca", "1a", 0.2901, 0.5787, 0.1437], ["Ca", "1a", 0.2916, 0.5797, 0.6435], ["Ca", "1a", 0.5425, 0.9992, 0.7483], ["Ca", "1a", 0.5445, 1.0004, 0.2492], ["Ca", "1a", 0.8333, 0.5791, 0.3905], ["Ca", "1a", 0.8347, 0.5789, 0.8957], ["Fe", "1a", 0.231, 0.2893, 0.2971], ["Fe", "1a", 0.2341, 0.2934, 0.799], ["Fe", "1a", 0.6006, 0.2864, 0.5463], ["Fe", "1a", 0.603, 0.2889, 0.048], ["Fe", "1a", 0.917, 0.7891, 0.7001], ["Al", "1a", 0.4168, 0.789, 0.4457], ["Al", "1a", 0.4175, 0.79, 0.9541], ["Al", "1a", 0.9173, 0.7899, 0.1995], ["O", "1a", 0.1749, 0.8104, 0.081], ["O", "1a", 0.1784, 0.8092, 0.328], ["O", "1a", 0.1835, 0.8117, 0.5754], ["O", "1a", 0.19, 0.8136, 0.835], ["O", "1a", 0.225, 0.519, 0.3862], ["O", "1a", 0.2285, 0.521, 0.8941], ["O", "1a", 0.2794, 0.2889, 0.118], ["O", "1a", 0.2795, 0.2896, 0.6185], ["O", "1a", 0.5551, 0.2911, 0.3683], ["O", "1a", 0.5546, 0.2884, 0.8686], ["O", "1a", 0.6064, 0.0571, 0.5207], ["O", "1a", 0.6089, 0.061, 0.0293], ["O", "1a", 0.6453, 0.7665, 0.8233], ["O", "1a", 0.6498, 0.7653, 0.5638], ["O", "1a", 0.6551, 0.7689, 0.3178], ["O", "1a", 0.6605, 0.7703, 0.071], ["O", "1a", 0.8354, 0.5198, 0.139], ["O", "1a", 0.8408, 0.509, 0.6419], ["O", "1a", 0.9937, 0.0694, 0.7802], ["O", "1a", 0.9989, 0.0595, 0.2755]], "relaxed_in": "r²SCAN+U (U = 2.5 eV on Fe)", "starting_structure": "a calculated one from the Materials Project"}, "ground_state": {"method": "r²SCAN+U", "program": "dft", "energy_above_hull_meV_per_atom": 13, "band_gap_eV": 2.47, "magnetic_order": "antiferromagnetic"}, "notes_on_the_results": {"notes": ["With 2% less and more volume (steps of 0.02 in ln V), and the shape and atoms relaxed, in the same magnetic order, the pressure changes by +2.98 and −2.74 GPa, which is a bulk modulus of 143 GPa. Each 1% of volume changes a by 0.38%, b by 0.26% and c by 0.40%, and the angles too.", "The r²SCAN+U gap changes by −76 meV when squeezed and by +68 meV when stretched, so dE/d ln V is 3.60 eV and dE/dP is −25.2 meV per GPa.", "The gap stays direct, so the least direct gap has nearly the same slope.", "The integral of the spin density's size, which is 0.65 μB per atom, changes by −0.08% when squeezed and by +0.08% when stretched, so d ln m/d ln V is 0.04."]}, "run_times": {"this_property": ["r²SCAN+U relaxation in a fixed cell, 9 runs (72 atoms, 60 k-points, spin-polarised): from 6.5 min (5 steps) to 17 min (4 steps) on 16 vCPUs, summing to 1.7 h.", "r²SCAN+U single point with band energies, 3 runs (72 atoms, 60 k-points, bands at 66 k-points, spin-polarised): 8.0 to 14 min each on 16 vCPUs (Intel Xeon), summing to 30 min.", "Together these used 35 vCPU-hours."]}}